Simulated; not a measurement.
{"formula": "TaFe3B2", "space_group": "P6/mmm", "property": "Bader charges", "method": {"name": "r²SCAN, with Bader's analysis of the density", "program": "our DFT code", "known_error": "In our tests on over 100 crystals, our DFT code's and VASP's mean charges of an element differed by 0.01 e in the median, and by about 0.3 e at most, in perchlorates, where our DFT code's match a calculation with all the electrons."}, "notes": ["A Bader charge is not an oxidation state: in a salt it's usually smaller, and in an alloy it also counts how the atoms share the space.", "Our own script averages the atoms' charges, and gives any maximum of the density on a bond between two like atoms of a non-metal or metalloid to those atoms.", "Electrons between the atoms, as in an electride, count as an atom's unless the density has a maximum there.", "The values leave out spin–orbit coupling.", "The remaining notes are on the crystal's structure and ground state.", "r²SCAN puts the magnetic metals Cr, Fe and Co too low in energy beside many of their compounds, so one that has been made can seem unstable, most of all where that element is among its competing phases.", "r²SCAN can give a metal moments that are too large, or that the real one lacks, and can choose the wrong order."], "caution": "The crystal's structure or ground state is in some doubt; see the notes after the results.", "structure": {"cell": {"a": 4.696, "c": 3.209}, "sites": [["Ta", "1a", 0, 0, 0], ["Fe", "3g", 0.5, 0, 0.5], ["B", "2c", "1/3", "2/3", 0]], "relaxed_in": "r²SCAN", "starting_structure": "a calculated one from the Alexandria database"}, "values": {"mean_charges_e": {"Ta": 1.46, "Fe": 0.02, "B": -0.76}, "mean_basin_volumes_Å3": {"Ta": 13.4, "Fe": 10.2, "B": 8.7}}, "ground_state": {"method": "r²SCAN", "program": "our DFT code", "energy_above_hull_meV_per_atom": 248, "magnetic_order": "antiferromagnetic", "kind_of_order_is_decided_in_this_method": false}, "notes_on_the_results": {"notes": ["The remaining notes are on the crystal's structure and ground state.", "The crystal's relaxation moved far from the starting structure.", "The magnetic order is undecided, since the lowest states are too close to rank with confidence."]}, "run_times": {"this_property": ["Our DFT code, r²SCAN single point with Bader charges (12 atoms, 900 k-points, spin-polarised): 18 s on 16 vCPUs (Intel Xeon)."]}}